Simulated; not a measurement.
{"formula": "Mn2O(BO3)", "space_group": "P2_1/c", "property": "orbital make-up of the electronic states", "method": {"name": "r²SCAN+U (U = 1.7 eV on Mn), with Löwdin's projections of the states", "program": "our DFT code", "known_error": "In our tests on eleven compounds of Cr to Ni, VASP's U, which acts on other orbitals than our DFT code's, gave the d states 1 to 9 points more of the valence edge, in one made the lowest empty state another band's, and moved the d states' centre up by up to 0.4 eV and the anion's p down by up to 0.6 in the five where those were compared, while another choice of orbitals often changes a share by 10 to 60% of itself."}, "notes": ["Our DFT code projects the states on free atoms' orbitals, made orthogonal by Löwdin's method, and our own script averages over energy, so counts and shares are approximate.", "A shell's centre is the mean energy of the middle 80% of its filled states, over all its element's atoms, and its marks are the means around their 10% and 90% points. Its count includes its share of the bonds, so a formally empty shell has one too.", "What a shell has below the lowest energy that is counted, as in the 2s bands of N, O and F, is left out, so its count can be short.", "Energies are from the valence-band top, and states are counted down to −12 eV. A shell may have gaps between its marks, so its centre is a mean and needn't be a level. Weight in a distant band can pull a mark far out, and the centre too.", "The U lowers the filled states of the shell that it acts on and raises the empty ones, so these figures depend on its size.", "The shares of the highest filled and the lowest empty state are means over any states that are degenerate with them. Those within 0.3 eV can differ, since a flatter band nearby can outweigh that state.", "The rest of the states lies in shells that aren't named, such as most elements' outer s, or in no orbital, as between the atoms. Most metals' empty p shells aren't projected on, so their neighbours' counts and shares take in part of that weight.", "The remaining notes are on the crystal's structure and ground state.", "In our tests on oxides, the gap in r²SCAN with a U missed measured ones by 0.5 eV on average, and was about as often too wide as too narrow.", "r²SCAN+U can choose the wrong magnetic order, or give one to a crystal that really has none."], "caution": "The crystal's structure or ground state is in some doubt; see the notes after the results.", "values": {"filled_shells": {"Mn 3d": {"electrons_per_atom": 5.0, "centre_eV": -3.19, "lower_mark_eV": -6.0, "upper_mark_eV": -0.7}, "B 2p": {"electrons_per_atom": 1.0, "centre_eV": -6.03, "lower_mark_eV": -7.2, "upper_mark_eV": -3.3}, "O 2p": {"electrons_per_atom": 5.1, "centre_eV": -4.35, "lower_mark_eV": -7.2, "upper_mark_eV": -1.6}}, "shares_within_0.3_eV_of_the_valence_band_top_percent": {"Mn 3d": 56, "O 2p": 39, "B 2p": 2, "the rest": 3}, "shares_within_0.3_eV_of_the_conduction_band_bottom_percent": {"Mn 3d": 53, "O 2p": 41, "B 2p": 1, "the rest": 5}, "shares_of_the_highest_filled_state_percent": {"Mn 3d": 53, "O 2p": 43, "B 2p": 3, "the rest": 2}, "shares_of_the_lowest_empty_state_percent": {"Mn 3d": 54, "O 2p": 38, "B 2p": 1, "the rest": 7}}, "structure": {"cell": {"a": 3.262, "b": 9.521, "c": 9.802, "beta": 108.5}, "sites": [["Mn", "4e", 0.1038, 0.0975, 0.3256], ["Mn", "4e", 0.28, 0.616, 0.5601], ["B", "4e", 0.44, 0.1713, 0.6354], ["O", "4e", 0.1053, 0.5115, 0.3869], ["O", "4e", 0.3673, 0.2458, 0.5082], ["O", "4e", 0.3549, 0.0322, 0.6287], ["O", "4e", 0.408, 0.7389, 0.7324]], "relaxed_in": "r²SCAN+U (U = 1.7 eV on Mn)", "starting_structure": "a calculated one from the Materials Project"}, "ground_state": {"method": "r²SCAN+U", "program": "our DFT code", "energy_above_hull_meV_per_atom": 0, "magnetic_order": "antiferromagnetic"}, "notes_on_the_results": {"notes": ["The remaining notes are on the crystal's structure and ground state.", "The electrons with a U may settle in several states, and this is the lowest that a search found in this cell."]}, "run_times": {"this_property": ["Our DFT code, r²SCAN+U single point with density of states (28 atoms, 72 k-points, 612-point k-mesh for the density of states, spin-polarised): 3.7 min on 16 vCPUs (AMD EPYC)."]}}